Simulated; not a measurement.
{"step": "Al(CH3CH(CH2)CH3)2(dmap)* → Al(CH3CH(CH2)CH3)2* + dmap*", "abbreviations": {"CH3CH(CH2)CH3": "isobutyl, C4H9", "dmap": "1-dimethylamino-2-propoxide, C5H12NO"}, "face": "θ-CuAl₂(001)", "about": "Part of a network of reactions for the thermal atomic layer deposition of CuAl2 on itself. The slab was cut from the crystal at rev-vdW-DF2's lattice (a = 6.044, c = 4.870 Å), and is 7.1 Å thick, with its lowest 55% of atoms held and Al outermost. In rev-vdW-DF2 it had the lowest surface energy of 29 endings of 9 low-index faces that aren't polar, each in its smallest cell, at chemical potentials midway between those of the film's equilibria with its two neighbouring solids. In rev-vdW-DF2's tests of this slab with Cl, CO and an adatom, a finer k-mesh than the energies' moved an energy of adsorption by up to 0.07 eV (5.8%), a wider cell (where the site was the same) by 0.02 eV (1.8%), and more held layers by 0.10 eV (8.0%), where the percentages are of those energies' mean size. The film is taken to be this form of the crystal, though it may grow in another, or be amorphous.", "method": "Plane-wave PAW DFT in our DFT code. rev-vdW-DF2 made the structures and vibrations, from starts that learned potentials proposed, and r²SCAN+rVV10, optB88-vdW and RPBE are single points on those structures. optB88-vdW is close kin to rev-vdW-DF2, so their agreement shows little, and RPBE has no dispersion, so it binds large fragments too weakly. A star marks what is adsorbed. Each fragment is alone in its cell on a clean face, where a film that grows is crowded and rough. Energies are electronic, with no zero-point energy unless they say so. The slab is Al80Cu30, with its lowest 60 atoms held, in a cell of 1.83 nm² by 27.5 Å, with a dipole correction. Its k-mesh is 2×2 shifted for structures and 3×3 for energies, which are extrapolated from a Gaussian smearing of 0.2 eV. Each energy had a search for lower electronic states. rev-vdW-DF2's also tested for a magnet, and the other methods have spin only where it found one. Wavenumbers are with the slab held still, so by the reduced mass the stretch of a bond to one of its atoms is too low, by up to about half where that atom is much the lighter. Reactants and products are each at their lowest found, and apart, from runs that aren't among those timed here. Free molecules and solids were relaxed in rev-vdW-DF2 too, in cells and meshes of their own, and each method has one cutoff for them and the slab. Atoms count as bonded within 1.22 times the sum of their covalent radii plus 0.1 Å, and hollows of different stacking aren't told apart.", "search": "The learned potential PET-MAD began 32 scans, and refined the lowest. Another learned potential climbed from 32 copies of the lowest tops. DFT tried 1 of the lowest paths, and a lower one may exist. Moves between sites and conformers are taken to be faster than the step. One calculator jumped between all these structures, which is the likely cause of any warning on its trajectory's energy.", "known_errors": ["Against 15 barriers of small molecules on Ru, Rh, Ir and NiAl, derived from measurements (three are those of functionals that match molecular beams, one of them RPBE), the mean absolute error was 0.41 eV (46% of the mean size) in rev-vdW-DF2, 0.50 (55%) in r²SCAN+rVV10, 0.35 (39%) in optB88-vdW and 0.16 (18%) in RPBE. On average rev-vdW-DF2 put the 7 from the gas 0.56 eV (77%) too low, the 5 splittings on the surface 0.29 eV (31%) too low and the 3 recombinations 0.28 eV (22%) too high. In rev-vdW-DF2, 29 differences between them of over 0.2 eV (0.87 on average) were 58% off, and 86% had the right sign. So rev-vdW-DF2 missed our pass mark (0.2 eV and 25%, with differences under 50% off and 85% right in sign). RPBE met it. Trends between faces are barely tested. No measured case had a halogen, a precursor or a large ligand, or was on Mo or a silicide.", "In all 26 whole reactions that were checked against tabulated enthalpies (of metal halides, carbonyls and RuO₄), all four methods put the way from the gaseous precursor to the film too far uphill, by a mean 1.6 to 1.9 eV a molecule (47% to 57% of the mean size). Their spread doesn't show this error, and how it's shared among the steps is unknown.", "A random 162 steps were searched again on PET-MAD alone, about three times as hard and from another seed. In rev-vdW-DF2 its top was over 0.1 eV lower (about 14% of a typical barrier) in 24, and that much higher in 11. Only 10 of the lower ones were converged saddles that lead to the products, and those were at most 0.5 eV lower.", "As a test of the program alone, VASP made r²SCAN+rVV10 single points on the same structures for 1099 steps of smaller fragments without spin. Its barriers differed from our DFT code's by a mean 0.004 eV (0.6% of their mean size), and by at most 0.03."], "outcome": "The top is a saddle that was converged on DFT's forces, with a negative curvature along its mode. DFT relaxations from its two sides gave the structures before and after it. Those could stop at 0.05 eV/Å, so either may be a shelf and no true minimum. It's the highest point of a path of several stages, not all of which DFT followed.", "top_above_the_reactants_eV": {"rev-vdW-DF2": 0.79, "r²SCAN+rVV10": 0.88, "optB88-vdW": 0.82, "RPBE": 0.56, "range": "0.32 eV, 42% of their mean size (0.09 eV without RPBE)"}, "top_above_the_free_molecule_eV": {"rev-vdW-DF2": -0.96, "r²SCAN+rVV10": -0.86, "optB88-vdW": -1.15, "RPBE": 0.79, "range": "1.94 eV, 206% of their mean size (0.29 eV without RPBE)", "signs": "differ, but only by RPBE's"}, "reaction_energy_eV": {"rev-vdW-DF2": 0.03, "r²SCAN+rVV10": -0.11, "optB88-vdW": 0.09, "RPBE": -0.22, "range": "0.31 eV, 276% of their mean size (0.20 eV without RPBE)", "signs": "differ"}, "rates": {"about": "By transition-state theory, at kT/h over the highest in free energy of the top and the two sides, with no tunnelling, diffusion or count of equivalent paths. Where two fragments meet, a constant is per site, and is to be multiplied by both coverages. The adsorbate's atoms vibrate harmonically on a rigid slab, with imaginary modes and those under 50 cm⁻¹ raised to that, which understates the entropy of what is loosely bound.", "°C": [200, 300, 400], "forward": {"rev-vdW-DF2_zero_point_change_to_the_top_eV": -0.02, "rev-vdW-DF2_prefactor_over_the_top_at_300_°C_per_s": "1.3e+13", "log10_rate_constant_per_s": {"rev-vdW-DF2": [4.9, 6.4, 7.4], "r²SCAN+rVV10": [3.9, 5.6, 6.7], "optB88-vdW": [4.6, 6.1, 7.2], "RPBE": [7.3, 8.4, 9.1], "range": [3.4, 2.8, 2.4], "range_without_RPBE": [1.0, 0.8, 0.7]}}, "backward": {"rev-vdW-DF2_zero_point_change_to_the_top_eV": 0.0, "rev-vdW-DF2_prefactor_over_the_top_at_300_°C_per_s": "1.1e+12", "log10_rate_constant_per_s": {"rev-vdW-DF2": [4.0, 5.4, 6.4], "r²SCAN+rVV10": [1.5, 3.3, 4.6], "optB88-vdW": [4.3, 5.7, 6.6], "RPBE": [3.7, 5.2, 6.2], "range": [2.8, 2.4, 2.0], "range_without_RPBE": [2.8, 2.4, 2.0]}}, "from_the_gas": {"about": "Of an ideal gas that is trapped at every collision, and then either leaves or takes this step, on 15 sites a nm².", "collisions_per_site_and_s_at_10_Pa": [5200.0, 4700.0, 4300.0], "log10_chance_per_collision": {"rev-vdW-DF2": [0.0, 0.0, 0.0], "r²SCAN+rVV10": [0.0, 0.0, -0.2], "optB88-vdW": [0.0, 0.0, 0.0], "RPBE": [-14.9, -13.3, -12.1], "range": [14.9, 13.3, 12.1], "range_without_RPBE": [0.0, 0.0, 0.2]}}}, "in_rev-vdW-DF2": {"apart": {"Al(CH3CH(CH2)CH3)2(dmap)*": "Al to 2 Al; O to 1 Al; N to 1 Al", "Al(CH3CH(CH2)CH3)2*": "Al to 2 Al", "dmap*": "O to 2 Al; N to 1 Al"}, "along_the_path": {"before": {"eV_against_the_top_on_the_structures_mesh": -0.61, "parting_Al1–O34_Å": 1.91, "bonded": "Al to 2 Al; O to 1 Al; N to 1 Al"}, "top": {"eV_against_the_top_on_the_structures_mesh": 0.0, "parting_Al1–O34_Å": 2.84, "bonded": "Al to 3 Al; O to 1 Al; N to 1 Al"}, "after": {"eV_against_the_top_on_the_structures_mesh": -0.06, "parting_Al1–O34_Å": 3.54, "bonded": "Al to 3 Al; O to 1 Al; N to 1 Al"}}, "at_the_top": {"bonds_to_the_slab_Å": {"Al1–Al(s)": [2.79, 2.87, 2.97], "O34–Al(s)": [1.79], "N38–Al(s)": [2.22]}, "own_bonds_Å": {"Al1–C2": 2.02, "C2–C5": 1.54, "C5–C7": 1.53, "C5–C11": 1.53, "Al1–C15": 2.01, "C15–C18": 1.53, "C18–C20": 1.53, "C18–C24": 1.53, "C28–C32": 1.52, "C32–O34": 1.42, "C32–C35": 1.54, "C35–N38": 1.5, "N38–C39": 1.49, "N38–C43": 1.49}, "bader_charge_e": -0.98, "bader_charges_e": {"Al1": 1.48, "C2": -0.64, "C5": 0.09, "C7": 0.01, "C11": 0.02, "C15": -0.63, "C18": 0.1, "C20": 0.02, "C24": 0.01, "C28": 0.03, "C32": 0.53, "O34": -1.35, "C35": 0.27, "N38": -1.09, "C39": 0.28, "C43": 0.28}, "work_function_eV": {"clean": 4.06, "with_it": 3.51}, "largest_move_of_a_slab_atom_Å": 0.5, "wavenumbers_cm-1": "97i 15 42 51 54 63 69 71 77 89 97 108 112 121 132 145 156 163 211 218 237 241 244 253 261 265 268 305 315 327 341 344 358 370 394 402 453 472 474 500 527 580 586 607 647 796 798 807 861 895 896 898 923 929 938 941 955 966 986 993 999 1008 1036 1046 1071 1087 1103 1137 1143 1147 1148 1159 1163 1189 1193 1203 1274 1285 1287 1296 1304 1316 1329 1335 1341 1348 1353 1358 1365 1376 1384 1385 1405 1418 1421 1422 1423 1426 1429 1431 1432 1435 1438 1442 1443 1447 1449 1452 2851 2851 2865 2879 2893 2894 2896 2903 2905 2908 2914 2915 2929 2936 2944 2959 2959 2970 2977 2982 2984 2989 2990 2993 2995 2997 3004 3028 3028 3038", "structure_Å": "Al1 0.00 0.00 2.37; C2 0.44 1.85 3.07; H3 0.63 2.62 2.29; H4 -0.51 2.16 3.55; C5 1.56 1.94 4.12; H6 1.32 1.24 4.95; C7 2.92 1.53 3.55; H8 2.91 0.50 3.15; H9 3.71 1.59 4.31; H10 3.21 2.20 2.72; C11 1.64 3.35 4.70; H12 1.89 4.08 3.91; H13 2.41 3.43 5.48; H14 0.68 3.65 5.14; C15 -0.05 -1.16 4.02; H16 0.99 -1.03 4.38; H17 -0.67 -0.57 4.73; C18 -0.43 -2.64 4.10; H19 -0.31 -2.96 5.16; C20 -1.89 -2.87 3.73; H21 -2.11 -2.48 2.73; H22 -2.15 -3.95 3.74; H23 -2.57 -2.37 4.44; C24 0.51 -3.50 3.26; H25 0.45 -3.20 2.20; H26 1.56 -3.38 3.57; H27 0.26 -4.57 3.33; C28 -3.36 0.74 4.40; H29 -4.11 1.08 5.14; H30 -2.36 0.88 4.83; H31 -3.52 -0.33 4.22; C32 -3.51 1.51 3.09; H33 -4.57 1.40 2.76; O34 -2.66 0.94 2.10; C35 -3.20 3.00 3.32; H36 -3.30 3.23 4.39; H37 -2.15 3.18 3.03; N38 -4.04 4.01 2.59; C39 -3.59 5.34 3.09; H40 -3.73 5.39 4.19; H41 -2.53 5.49 2.85; H42 -4.17 6.14 2.62; C43 -5.46 3.87 2.97; H44 -6.04 4.70 2.53; H45 -5.57 3.90 4.07; H46 -5.87 2.93 2.58; Al(s) -0.94 -1.13 0.01; Al(s) 2.01 -0.69 0.29; Al(s) -0.10 1.48 -0.08; Al(s) -3.11 1.01 0.36; Al(s) -3.80 4.06 0.38"}}, "notes": ["Whatever has over nine atoms other than H is in a wider cell than the rest. Each energy is taken against its own cell's clean slab.", "In RPBE the reactant lies above the free molecule at this structure, so that method's rates here mean little.", "No barrier was sought between the gas and its adsorbed state."], "run_times": ["a search for a fragment's poses with the learned potential PET-MAD (156 atoms): 2,304 s on 16 vCPUs (Intel Xeon).", "a search for a step's saddles with the learned potential PET-MAD (156 atoms): 6,850 s on 16 vCPUs (Intel Xeon).", "rev-vdW-DF2 search for a saddle and its ends in our DFT code, with the learned potential PET-MAD choosing the steps, 2 runs (156 atoms): 945 to 962 s each on 16 vCPUs (AMD EPYC).", "rev-vdW-DF2 relaxation of a slab in our DFT code (110 atoms): 31 s on 16 vCPUs (AMD EPYC).", "rev-vdW-DF2 single point on a slab in our DFT code, with a search for lower electronic states, 3 runs (110 to 156 atoms): 26 to 293 s each on 16 vCPUs (AMD EPYC).", "r²SCAN+rVV10 single point on a slab in our DFT code, with a search for lower electronic states, 2 runs (110 to 156 atoms): 165 to 362 s each on 16 vCPUs (AMD EPYC, Intel Xeon).", "optB88-vdW single point on a slab in our DFT code, with a search for lower electronic states, 2 runs (110 to 156 atoms): 61 to 89 s each on 16 vCPUs (AMD EPYC).", "RPBE single point on a slab in our DFT code, with a search for lower electronic states, 2 runs (110 to 156 atoms): 47 to 244 s each on 16 vCPUs (AMD EPYC, Intel Xeon).", "searches for saddles and their ends with a learned potential, and not DFT (156 atoms): 33 s on one shared H100.", "rev-vdW-DF2 force constants of an adsorbate by finite differences in our DFT code, 8 runs (156 atoms): 872 to 2,532 s each on 16 vCPUs (AMD EPYC, Intel Xeon)."]}